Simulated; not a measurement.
{"formula": "RaGe7P12", "space_group": "R-3", "property": "relaxed structure and formation energy", "method": {"name": "r²SCAN", "program": "dft", "known_error": "On compounds other than oxides and halides in our tests, it missed measured formation enthalpies by 0.06 eV per atom and volumes by 1.6% on average."}, "notes": ["A learned potential took the relaxation's first steps, and DFT finished it. No distortion of lower symmetry was looked for, except any that an order of spins or orbitals brings, so the crystal may be unstable against one.", "The values with spin–orbit coupling rest on a further run, with no atom moved. All the others leave it out.", "The hull is built from a list of measured and predicted phases of these elements, in the same method. Most of those were relaxed by a learned potential and then loosely by DFT, which in a few left the potential's cell as it was.", "A label such as Ge1 counts that element's sites, in the structure's order.", "The formation energy is relative to bcc Ra, diamond Ge and black P (measured enthalpies usually start from red P or else from white P, which lies higher).", "Our list of phases has no other structure of this formula, so none was compared.", "Nearly all the compounds of Ra from which the hull is built are copies of like elements' compounds, so a missing competing phase is likelier than usual.", "Radium has no stable isotope, so this crystal is radioactive.", "The gap in r²SCAN is typically 20 to 30% too narrow, by our tests."], "values": {"formation_energy_eV_per_atom": -0.218, "energy_above_hull_meV_per_atom": 0, "cohesive_energy_eV_per_atom": 3.68, "band_gap_eV": 1.3, "gap_is_direct": false, "least_direct_gap_eV": 1.4, "density_g_per_cm3": 4.15, "volume_Å3_per_atom": 22.11, "magnetic_order": "none", "formation_energy_with_spin_orbit_eV_per_atom": -0.217, "band_gap_with_spin_orbit_eV": 1.3, "least_direct_gap_with_spin_orbit_eV": 1.4, "dimensions_of_bonding": 3, "is_polar": false, "nearest_neighbours_Å": {"P–P": 2.19, "Ge–P": 2.3, "Ra–P": 3.58}, "neighbours": {"Ra": "12 P (6 at 3.58 and 6 at 3.76 Å) [RaP₁₂ icosahedron]", "Ge1": "6 P at 2.56 Å [GeP₆ octahedron, angles 81 to 99°]", "Ge2": "3 P (1 at 2.30, 1 at 2.34 and 1 at 2.36 Å) and 1 Ge at 2.46 Å [GeP₃, with angles of 109, 110 and 114°]", "P1": "1 P at 2.19 Å, 2 Ge at 2.34 and 2.36 Å and 1 Ra at 3.76 Å", "P2": "1 P at 2.19 Å, 2 Ge at 2.30 and 2.56 Å and 1 Ra at 3.58 Å"}, "lowest_mixture_of_other_formulas": [{"formula": "RaP10", "space_group": "Cmc2_1", "share_of_atoms": 0.55, "formation_energy_eV_per_atom": -0.332, "structure_is_by_analogy": true}, {"formula": "Ge", "share_of_atoms": 0.25}, {"formula": "GeP", "space_group": "C2/m", "share_of_atoms": 0.2, "formation_energy_eV_per_atom": -0.024, "structure_is_from": "the Materials Project"}], "energy_above_that_mixture_meV_per_atom": -30}, "structure": {"cell": {"a": 12.755, "c": 9.414}, "sites": [["Ra", "3a", 0, 0, 0], ["Ge", "3b", 0, 0, 0.5], ["Ge", "18f", 0.0293, 0.4281, 0.046], ["P", "18f", 0.0043, 0.5701, 0.7077], ["P", "18f", 0.0672, 0.8942, 0.6794]], "relaxed_in": "r²SCAN", "before_relaxation": {"source": "a guess, made by putting other elements into another crystal's structure, with its cell estimated from like compounds, by learned potentials and a fit to DFT's volumes", "space_group": "R-3", "cell": {"a": 12.77, "c": 9.375}, "sites": [["Ra", "3a", 0, 0, 0], ["Ge", "3b", 0, 0, 0.5], ["Ge", "18f", 0.0294, 0.4289, 0.0478], ["P", "18f", 0.0023, 0.5689, 0.7057], ["P", "18f", 0.0656, 0.8937, 0.6807]]}}, "notes_on_the_results": {"notes": ["Through its 12 P, Ra shares faces with 2 Ge, and corners with 18 Ge. Through its 6 P, Ge1 shares faces with 2 Ra, and corners with 6 Ge (Ge–P–Ge 99°). Through its 3 P, Ge2 shares corners with 3 Ra and 3 Ge (Ge–P–Ge 99 to 102°).", "The relaxed crystal is itself among the listed phases, one built by analogy with a form of BaGe₇P₁₂.", "No moments survive from a start with parallel spins.", "The band gap is indirect, from the zone-boundary point k = (0.5, 0, 0.5) to a point near k = (0.9, −0.4, 0.3). At their nearest, the two edges' k-points lie 0.26 Å⁻¹ apart. The least direct gap lies at a point near k = (0.4, −0.06, 0.41). Here k is in the reciprocal axes of the conventional cell."]}, "run_times": {"relaxation_and_ground_state": ["The learned potential PET-MAD, first guess at the structure, which DFT may not use (20 atoms): 14 s on 4 vCPUs (AMD EPYC).", "r²SCAN single point, 2 runs (20 atoms, 3×3×3 k-mesh): 24 s and 54 s (spin-polarised) on 4 vCPUs (Intel Xeon).", "r²SCAN single point (20 atoms, 100 k-points): 21 s on 16 vCPUs (Intel Xeon).", "r²SCAN relaxation (20 atoms, 3×3×3 k-mesh, 5 steps): 32 s on 16 vCPUs (Intel Xeon).", "r²SCAN single point with band energies, 4 runs (20 atoms, 3×3×3 k-mesh): from 5 s (bands at 19 k-points) to 28 s (bands at 49 k-points) on 16 vCPUs, summing to 78 s.", "r²SCAN+SOC single point with band energies (20 atoms, 3×3×3 k-mesh, bands at 10 k-points): 1.7 min on 16 vCPUs (Intel Xeon).", "Together these used 68 vCPU-minutes."]}}